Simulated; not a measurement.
{"formula": "MgNiP2O7", "space_group": "P2_1/c", "property": "magnetic ground state among collinear orders", "method": {"name": "r²SCAN+U (U = 2.4 eV on Ni)", "program": "dft", "known_error": "On oxides and halides with a U in our tests, it told rightly whether a magnet has a net moment or is an antiferromagnet in 158 of 184, missed measured ordered moments by 0.3 μB on average, and gave an order to 10 of 11 that really have none. Its competing phases and elements may have used any of our builds. Put on one zero, their energies agreed within 0.13 meV per atom in nine of ten, but about one magnetic run in fifty ended in another state."}, "notes": ["The moments are spins alone, and a site's is that within a sphere whose radius is about 0.4 of its atom's shortest bond.", "In our tests on oxides of divalent Mn or Ni, the gap in r²SCAN with a U was mostly too narrow, by up to 1.8 eV."], "caution": "Some of these results are doubtful; see the notes after them.", "values": {"magnetic_order": "antiferromagnetic", "kind_of_order_is_decided_in_this_method": true, "net_moment_μB_per_formula_unit": 0.0, "site_moments_μB": {"Ni": [1.74, -1.74]}, "list_of_orders": [{"order": "the ground state's order (spins opposed in all of the Ni–Ni pairs at 3.24 Å, none at 5.06 Å and none at 5.36 Å)", "energy_meV_per_magnetic_atom": -1.3}, {"order": "spins opposed in all of the Ni–Ni pairs at 3.24 Å, all at 5.06 Å and none at 5.36 Å", "energy_meV_per_magnetic_atom": -1.1}, {"order": "spins opposed in none of the Ni–Ni pairs at 3.24 Å, all at 5.06 Å and all at 5.36 Å", "energy_meV_per_magnetic_atom": -0.9}, {"order": "spins opposed in none of the Ni–Ni pairs at 3.24 Å, none at 5.06 Å and all at 5.36 Å", "energy_meV_per_magnetic_atom": -0.8}, {"order": "parallel spins", "energy_meV_per_magnetic_atom": 0}]}, "structure": {"cell": {"a": 6.95, "b": 8.294, "c": 9.034, "beta": 113.96}, "sites": [["Mg", "4e", 0.1951, 0.0568, 0.3214], ["Ni", "4e", 0.2706, 0.0759, 0.8909], ["P", "4e", 0.0274, 0.7259, 0.9658], ["P", "4e", 0.4398, 0.7291, 0.2575], ["O", "4e", 0.0229, 0.0904, 0.6584], ["O", "4e", 0.0504, 0.6108, 0.3976], ["O", "4e", 0.1264, 0.2328, 0.4524], ["O", "4e", 0.2475, 0.6675, 0.0976], ["O", "4e", 0.3801, 0.2369, 0.2981], ["O", "4e", 0.3841, 0.614, 0.8116], ["O", "4e", 0.4771, 0.5925, 0.3798]], "relaxed_in": "r²SCAN+U (U = 2.4 eV on Ni)", "starting_structure": "a calculated one from the Materials Project"}, "ground_state": {"method": "r²SCAN+U", "program": "dft", "energy_above_hull_meV_per_atom": 1}, "notes_on_the_results": {"notes": ["By their coarse meshes of k-points, the list's energies can be several meV off.", "Spins are opposed in all of the Ni–Ni pairs at 3.24 Å. The spins form (100) layers 2.9 to 3.4 Å apart, two up and two down.", "This is the lowest state found from 14 collinear starts. The list's distances and energies, per Ni, are from rougher runs with fewer k-points, on the structure relaxed from parallel spins. With the full k-points, and relaxed only where that promised a gain, this state lies 1.3 meV per Ni below parallel spins. Relaxing this order promised next to no gain, so its structure is the one to which the parallel start relaxed. The list leaves out further states, from −0.7 up."]}}